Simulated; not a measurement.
{"formula": "LaZnAsO", "space_group": "P4/nmm", "property": "surface energy and band edges", "of": {"face": "(1 0 0)", "termination": "LaZnAsO, with LaZnAsO at 2.05 Å beneath it as cut"}, "method": {"name": "r²SCAN on a slab, with HSE06 for the band edges that are marked so", "program": "dft", "known_error": "In our tests on ten faces, ionisation energies were on average 0.4 eV off in HSE06 and 0.8 in r²SCAN, and up to 1.1 and 1.7 too low (MgO), and seven faces' affinities 0.3 and 0.4 eV off on average, and up to 0.9 and 1.2; the surface energy is untested."}, "notes": ["The cut breaks 10.7 La–As (3.41 Å), 5.4 La–O (2.38 Å), 5.4 Zn–As (2.56 Å) and 5.4 Zn–Zn (2.89 Å) bonds per nm², for the two new faces together.", "The Zn–Zn pairs were taken for bonds by their distances alone. Here those atoms are at most weakly bonded to each other, so those pairs are better read as contacts.", "The slab is bare and stoichiometric. A learned potential (PET-OMat) chose its cut and starting positions, from which r²SCAN relaxed it, with its middle held. A reconstruction may have been missed."], "structure": {"origin_choice": 2, "cell": {"a": 4.09, "c": 9.109}, "sites": [["La", "2c", 0.25, 0.25, 0.3662], ["Zn", "2a", 0.75, 0.25, 0], ["As", "2c", 0.25, 0.25, 0.8314], ["O", "2b", 0.75, 0.25, 0.5]], "relaxed_in": "r²SCAN", "starting_structure": "a calculated one from the Materials Project", "slab": {"atoms": 40, "thickness_A": 20.4, "surface_cell": {"a": 4.09, "b": 9.11, "gamma": 90.0}}}, "values": {"surface_energy_J_per_m2": 0.92, "ionisation_energy_eV": 3.76, "electron_affinity_eV": 2.89, "ionisation_energy_hse06_eV": 3.94, "electron_affinity_hse06_eV": 2.63, "gap_at_face_eV": 0.88, "tensile_surface_stress_averaged_over_directions_N_per_m": 0.3, "outer_atoms_move_out_from_slab_middle_A": {"La": -0.18, "Zn": -0.29, "As": 0.07, "O": -0.03}}, "ground_state": {"method": "r²SCAN", "program": "dft", "energy_above_hull_meV_per_atom": 0, "magnetic_order": "none"}, "notes_on_the_results": {"notes": ["The remaining notes are on the crystal's structure and ground state.", "At its size, the gap in r²SCAN is typically 20 to 40% too narrow, by our tests, and can be under half the real one."]}, "run_times": {"this_property": ["The learned potential PET-OMat, first guess at the structure, which DFT may not use (8 atoms): 14 s on 4 vCPUs (AMD EPYC).", "The learned potential PET-OMat, screening and relaxations of candidate slabs, 3 runs (at most 128 atoms): from 39 s (1 face) to 3.3 min (12 faces) on 16 vCPUs (AMD EPYC), summing to 4.7 min.", "r²SCAN relaxation in a fixed cell, 8 runs (cell with vacuum): from 21 s (24 atoms, 18 k-points, 6 steps) to 51 s (48 atoms, 12 k-points, 5 steps) on 16 vCPUs (AMD EPYC), summing to 4.3 min.", "r²SCAN single point, 8 runs (cell with vacuum): from 14 s (24 atoms, 21 k-points) to 86 s (40 atoms, 28 k-points) on 16 vCPUs, summing to 3.7 min.", "r²SCAN single point, 7 runs: from 8 s (8 atoms, 252 k-points) to 45 s (32 atoms, 8 k-points, cell with vacuum) on 4 vCPUs (AMD EPYC), summing to 2.8 min.", "r²SCAN single point with band energies, 4 runs (bands at 21 k-points, cell with vacuum): from 42 s (40 atoms, 28 k-points) to 57 s (40 atoms, 21 k-points) on 16 vCPUs (AMD EPYC), summing to 3.3 min.", "r²SCAN single point with band energies, 2 runs (8 atoms, bands at 1 k-point): 10 s (147 k-points) and 10 s (128 k-points) on 4 vCPUs (AMD EPYC).", "HSE06 single point with band energies (8 atoms, 147 k-points, bands at 3 k-points): 16 s on 16 vCPUs (AMD EPYC).", "HSE06 single point, 4 runs (8 k-points, cell with vacuum): from 8.5 min (24 atoms) to 60 min (32 atoms) on 16 vCPUs (AMD EPYC), summing to 2.0 h.", "Together these used 36 vCPU-hours.", "These runs were for 4 cuts of its faces together."]}}